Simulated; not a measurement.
{"formula": "V2Co9Ga", "space_group": "P4/mmm", "property": "magnetic ground state among collinear orders", "method": {"name": "r²SCAN", "program": "dft", "known_error": "On metals of V to Ni other than oxides and halides in our tests, it told rightly whether a magnet has a net moment or is an antiferromagnet in 82 of 96, made strong magnets' net moments 14% too large on average, and gave moments to 13 of 22 that have no magnetic order. Its competing phases and elements may have used any of our builds. Put on one zero, their energies agreed within 0.13 meV per atom in nine of ten, but about one magnetic run in fifty ended in another state."}, "notes": ["The moments are spins alone, and a site's is that within a sphere whose radius is about 0.4 of its atom's shortest bond.", "A label such as Co1 counts that element's sites, in the structure's order.", "Moments that are too large can reverse the polarisation's sign, as they do in iron.", "r²SCAN puts the magnetic metals Cr, Fe and Co too low in energy beside many of their compounds, so one that has been made can seem unstable, most of all where that element is among its competing phases.", "In our tests r²SCAN made most magnetic metals' net moments too large, a few by over half. A weak moment can be several times too large, and even a large one may not be real."], "caution": "Some of these results are doubtful; see the notes after them.", "structure": {"cell": {"a": 3.619, "c": 10.11}, "sites": [["V", "2g", 0, 0, 0.3314], ["Co", "1c", 0.5, 0.5, 0], ["Co", "2e", 0, 0.5, 0.5], ["Co", "2h", 0.5, 0.5, 0.3328], ["Co", "4i", 0, 0.5, 0.1683], ["Ga", "1a", 0, 0, 0]], "relaxed_in": "r²SCAN", "starting_structure": "a calculated one from the Alexandria database"}, "values": {"magnetic_order": "ferrimagnetic", "kind_of_order_is_decided_in_this_method": true, "net_moment_μB_per_formula_unit": 8.08, "magnetisation_T": 0.71, "site_moments_μB": {"V": -1.18, "Co1": 1.87, "Co2": 1.1, "Co3": 1.47, "Co4": 1.18, "Ga": -0.07}, "spin_polarisation_at_fermi_level_percent": -80, "list_of_orders": [{"order": "the ground state's order (spins opposed in all of the Co4–V pairs at 2.46 Å, none of the Co3–Co4 pairs at 2.47 Å, none of the Co2–Co3 pairs at 2.49 Å, none of the Co1–Co4 pairs at 2.52 Å and none of the Co1–Co2 pairs at 5.54 Å)", "energy_meV_per_magnetic_atom": -4.6}, {"order": "spins opposed in all of the Co4–V pairs at 2.46 Å, none of the Co3–Co4 pairs at 2.47 Å, none of the Co2–Co3 pairs at 2.49 Å, all of the Co1–Co4 pairs at 2.52 Å and all of the Co1–Co2 pairs at 5.54 Å", "energy_meV_per_magnetic_atom": 25}, {"order": "spins opposed in all of the Co4–V pairs at 2.46 Å, half of the Co3–Co4 pairs at 2.47 Å, none of the Co2–Co3 pairs at 2.49 Å, half of the Co1–Co4 pairs at 2.52 Å and none of the Co1–Co2 pairs at 5.54 Å (1.2 μB on only half of the V)", "energy_meV_per_magnetic_atom": 28}]}, "ground_state": {"method": "r²SCAN", "program": "dft", "energy_above_hull_meV_per_atom": 107}, "notes_on_the_results": {"notes": ["By their coarse meshes of k-points, the list's energies can be several meV off.", "The polarisation is averaged over about 0.1 eV, and is negative since it favours the minority spin.", "Spins are opposed in all of the Co4–V pairs at 2.45 Å and in none of the Co3–Co4 pairs at 2.46 Å.", "This is the lowest state found from 85 collinear starts. The list's distances and energies, per V or Co atom, are from rougher runs with fewer k-points, on the structure to which parallel spins first relaxed. The differences below zero are too small for those runs to tell, and the lowest had no final run. Some spins of a parallel start turned over by themselves, so there is no relaxed parallel state to compare with. The list leaves out further states, from +34 up."]}}